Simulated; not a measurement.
{"formula": "YZn3P3", "space_group": "P6_3/mmc", "property": "spin–orbit splittings at the band edges", "method": {"name": "r²SCAN with spin–orbit coupling", "program": "dft", "known_error": "In our tests on 11 semiconductors with no atom heavier than tellurium, r²SCAN's split-off energies were typically 5% under the measured ones (in Carrier and Wei, arXiv:cond-mat/0403409), while its gaps are usually too narrow, and its spin splittings have had only one test against measurement (Sakano et al., arXiv:1205.3005)."}, "notes": ["The bands, and so the gap, were made self-consistent with spin–orbit coupling, with no atom moved.", "The crystal has an inversion, which with time reversal keeps every level twofold, so no band's spins are split."], "caution": "The crystal's structure or ground state is in some doubt; see the notes after the results.", "structure": {"cell": {"a": 3.972, "c": 19.798}, "sites": [["Y", "2a", 0, 0, 0], ["Zn", "2c", "1/3", "2/3", 0.25], ["Zn", "4f", "1/3", "2/3", 0.629], ["P", "2d", "1/3", "2/3", 0.75], ["P", "4f", "1/3", "2/3", 0.0848]], "relaxed_in": "r²SCAN", "starting_structure": "a calculated one from the Materials Project"}, "values": {"r²SCAN_gap_without_the_coupling_eV": 0.44, "r²SCAN_gap_with_the_coupling_eV": 0.42, "valence_top_at": "Γ", "conduction_bottom_at": "M", "valence_spin_splitting_meV": 0, "valence_spin_splitting_coefficient_α_eV_Å": 0, "conduction_spin_splitting_meV": 0, "conduction_spin_splitting_coefficient_α_eV_Å": 0}, "ground_state": {"method": "r²SCAN", "program": "dft", "energy_above_hull_meV_per_atom": 0, "magnetic_order": "none"}, "notes_on_the_results": {"notes": ["Without the coupling, neither edge is a threefold level that lies clear of the other bands, so no split-off energy is given.", "The remaining notes are on the crystal's structure and ground state.", "In r²SCAN, a gap as narrow as this crystal's is often half the real one, or less."]}, "run_times": {"this_property": ["r²SCAN+SOC single point with band energies (14 atoms, 98 k-points, with a search for the band edges over many further k-points): 11 s on 16 vCPUs (AMD EPYC)."]}}